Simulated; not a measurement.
{"formula": "Hf4AuIn", "space_group": "P4/mmm", "property": "orbital make-up of the electronic states", "method": {"name": "r²SCAN, with Löwdin's projections of the states", "program": "our DFT code", "known_error": "In our tests on 61 crystals, our DFT code and VASP agreed within 0.05 eV on a centre and 1 point on a share nine times in ten, but another choice of orbitals often changes a share by 10 to 60% of itself, and typically moves a centre by 0.1 eV, or by 0.3 for an early metal's d and 0.7 for a metal's p."}, "notes": ["Our DFT code projects the states on free atoms' orbitals, made orthogonal by Löwdin's method, and our own script averages over energy, so counts and shares are approximate.", "A shell's centre is the mean energy of the middle 80% of its filled states, over all its element's atoms, and its marks are the means around their 10% and 90% points. Its count includes its share of the bonds, so a formally empty shell has one too.", "Energies are from the Fermi level, and states are counted down to −12 eV, or −17 for Hf 5d, In 5s and In 5p. A shell may have gaps between its marks, so its centre is a mean and needn't be a level. Weight in a distant band can pull a mark far out, and the centre too.", "Densities of states are of both spins, and are converged to about 5%, except beside narrow peaks and in dips. Those at the Fermi level are averaged over about 0.1 eV, so beside a steep edge they take in its tail.", "The rest of the states lies in shells that aren't named, such as most elements' outer s, or in no orbital, as between the atoms. Most metals' empty p shells aren't projected on, so their neighbours' counts and shares take in part of that weight.", "These states are calculated without spin–orbit coupling, which would split Au 5d, Hf 5d and In 5p."], "values": {"filled_shells": {"Hf 5d": {"electrons_per_atom": 3.0, "centre_eV": -1.89, "lower_mark_eV": -4.9, "upper_mark_eV": -0.5}, "Au 5d": {"electrons_per_atom": 9.5, "centre_eV": -5.49, "lower_mark_eV": -6.4, "upper_mark_eV": -3.8}, "In 5s": {"electrons_per_atom": 1.1, "centre_eV": -6.08, "lower_mark_eV": -8.6, "upper_mark_eV": -2.7}, "In 5p": {"electrons_per_atom": 2.4, "centre_eV": -2.86, "lower_mark_eV": -6.7, "upper_mark_eV": -0.5}}, "states_at_the_fermi_level_per_eV_per_atom": 0.55, "mean_states_per_eV_per_atom_in_ranges_from_the_fermi_level": {"−1.5 to 0 eV": 0.81, "−0.3 to 0 eV": 0.66, "0 to 0.3 eV": 0.53, "0 to 1.5 eV": 0.76}, "shares_at_the_fermi_level_percent": {"Hf 5d": 72, "In 5p": 12, "In 5s": 2, "Au 5d": 2, "the rest": 12}, "states_at_the_fermi_level_per_eV_per_atom_of_its_element": {"Hf 5d": 0.59, "Au 5d": 0.057, "In 5s": 0.059, "In 5p": 0.39}}, "structure": {"cell": {"a": 3.165, "c": 12.716}, "sites": [["Hf", "2g", 0, 0, 0.319], ["Hf", "2h", 0.5, 0.5, 0.1528], ["Au", "1a", 0, 0, 0], ["In", "1d", 0.5, 0.5, 0.5]], "relaxed_in": "r²SCAN", "starting_structure": "a calculated one from the Alexandria database"}, "ground_state": {"method": "r²SCAN", "program": "our DFT code", "energy_above_hull_meV_per_atom": 9, "magnetic_order": "none"}, "notes_on_the_results": {"notes": ["Within 1.5 eV of the Fermi level the density of states, per eV and atom and averaged over about 0.1 eV, is highest (1.29) at −1.25 eV. It stays above half of that from −1.78 to −0.88 eV, which reaches beyond those 1.5 eV. Within 1.5 eV of the Fermi level it is lowest (0.46) at −0.50 eV."]}, "run_times": {"this_property": ["Our DFT code, r²SCAN single point with density of states (6 atoms, 363 k-points, 2,646-point k-mesh for the density of states): 47 s on 4 vCPUs (AMD EPYC)."]}}